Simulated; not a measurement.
{"formula": "Cu2ZnSiSe4", "space_group": "Pmn2_1", "property": "orbital make-up of the electronic states", "method": {"name": "r²SCAN, with Löwdin's projections of the states", "program": "our DFT code", "known_error": "In our tests on 61 crystals, our DFT code and VASP agreed within 0.05 eV on a centre and 1 point on a share nine times in ten, but another choice of orbitals often changes a share by 10 to 60% of itself, and typically moves a centre by 0.1 eV, or by 0.3 for an early metal's d and 0.7 for a metal's p."}, "notes": ["Our DFT code projects the states on free atoms' orbitals, made orthogonal by Löwdin's method, and our own script averages over energy, so counts and shares are approximate.", "A shell's centre is the mean energy of the middle 80% of its filled states, over all its element's atoms, and its marks are the means around their 10% and 90% points. Its count includes its share of the bonds, so a formally empty shell has one too.", "In our tests against measurement (in arXiv:1505.05245 and arXiv:2007.11150), r²SCAN put the d states of Zn and Cd 1.6 to 3.2 eV too high.", "Energies are from the valence-band top, and states are counted down to −12 eV, or −17 for Zn 3d, Si 3p and Se 4p. A shell may have gaps between its marks, so its centre is a mean and needn't be a level. Weight in a distant band can pull a mark far out, and the centre too.", "The shares of the highest filled and the lowest empty state are means over any states that are degenerate with them. Those within 0.3 eV can differ, since a flatter band nearby can outweigh that state.", "These states are calculated without spin–orbit coupling, which would split Se 4p.", "The remaining notes are on the crystal's structure and ground state.", "r²SCAN puts Cu's and Ag's filled d levels too high, so such a compound's gap is typically 0.6 to 1.1 eV too narrow, and can close."], "caution": "Some of these results are doubtful; see the notes after them.", "structure": {"cell": {"a": 7.738, "b": 6.772, "c": 6.452}, "sites": [["Cu", "4b", 0.2478, 0.1732, 0], ["Zn", "2a", 0, 0.3484, 0.4899], ["Si", "2a", 0, 0.6688, 0.99], ["Se", "2a", 0, 0.3494, 0.8726], ["Se", "2a", 0, 0.6813, 0.3472], ["Se", "4b", 0.2399, 0.8369, 0.8704]], "relaxed_in": "r²SCAN", "starting_structure": "a calculated one from the Materials Project"}, "values": {"filled_shells": {"Cu 3d": {"electrons_per_atom": 9.8, "centre_eV": -1.91, "lower_mark_eV": -3.6, "upper_mark_eV": -0.9}, "Zn 3d": {"electrons_per_atom": 10.0, "centre_eV": -7.57, "lower_mark_eV": -7.7, "upper_mark_eV": -7.2}, "Si 3p": {"electrons_per_atom": 2.3, "centre_eV": null, "lower_mark_eV": null, "upper_mark_eV": -2.6}, "Se 4p": {"electrons_per_atom": 4.8, "centre_eV": -3.99, "lower_mark_eV": -6.7, "upper_mark_eV": -1.1}}, "shares_within_0.3_eV_of_the_valence_band_top_percent": {"Se 4p": 50, "Cu 3d": 46, "Si 3p": 1, "the rest": 3}, "shares_within_0.3_eV_of_the_conduction_band_bottom_percent": {"Se 4p": 20, "Cu 3d": 3, "Si 3p": 2, "the rest": 74}, "shares_of_the_highest_filled_state_percent": {"Se 4p": 54, "Cu 3d": 43, "the rest": 2}, "shares_of_the_lowest_empty_state_percent": {"Se 4p": 13, "Cu 3d": 3, "Si 3p": 2, "the rest": 82}}, "ground_state": {"method": "r²SCAN", "program": "our DFT code", "energy_above_hull_meV_per_atom": 4, "magnetic_order": "none"}, "notes_on_the_results": {"notes": ["Part of Si 3p lies far down, among the s bands, which pull its lower mark down to −14.2 eV, and can pull its centre too, which comes out at −6.98 eV, so neither is given as a value.", "At the conduction-band bottom the band is so light that few k-points lie near it, so the shares within 0.3 eV of it may be off by 10 points.", "The rest of the states lies in shells that aren't named, such as most elements' outer s, or in no orbital, as between the atoms. At the conduction-band bottom it is so large that the named shells are a poor description. Most metals' empty p shells aren't projected on, so their neighbours' counts and shares take in part of that weight."]}, "run_times": {"this_property": ["Our DFT code, r²SCAN single point with density of states (16 atoms, 100 k-points, 504-point k-mesh for the density of states): 80 s on 16 vCPUs (Intel Xeon)."]}}